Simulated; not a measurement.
{"formula": "Pb4HgSe5", "space_group": "I4/mmm", "property": "plasma frequency and Fermi velocity", "method": {"name": "r²SCAN+rVV10", "program": "The DFT code and BoltzTraP2 26.3.1", "known_error": "In our tests on 28 metals, its plasma frequencies missed the measured ones by 13% in the median and were mostly too high, most of all in the magnets Fe and FeSn, at 1.7 and 2.6 times the measured."}, "notes": ["BoltzTraP2 interpolated the bands from 198 irreducible k-points. The sums over the Fermi surface are at 300 K, without spin–orbit coupling. The plasma frequency is Drude's, unscreened. All electrons are taken to have one mean free path λ, which isn't calculated. Correlations that make electrons heavier are left out."], "caution": "Some of these results are doubtful; see the notes after them.", "structure": {"cell": {"a": 4.316, "c": 30.023}, "sites": [["Pb", "4e", 0, 0, 0.1993], ["Pb", "4e", 0, 0, 0.4038], ["Hg", "2a", 0, 0, 0], ["Se", "2b", 0, 0, 0.5], ["Se", "4e", 0, 0, 0.0929], ["Se", "4e", 0, 0, 0.2988]], "relaxed_in": "r²SCAN+rVV10", "starting_structure": "a calculated one from the Alexandria database"}, "values": {"plasma_frequency_eV": 0.73, "rms_fermi_velocity_1e5_m_per_s": 3.94, "resistivity_times_mean_free_path_1e-16_ohm_m2": 396, "lowest_plasma_frequency_eV": 0.64, "highest_plasma_frequency_eV": 0.88, "resistivity_times_mean_free_path_along_best_axis_1e-16_ohm_m2": 326, "resistivity_times_mean_free_path_along_worst_axis_1e-16_ohm_m2": 444}, "ground_state": {"method": "r²SCAN+rVV10", "program": "dft", "energy_above_hull_meV_per_atom": 44, "magnetic_order": "none"}, "notes_on_the_results": {"notes": ["The plasma frequency is 0.64 eV in the ab plane and 0.88 along c, with a root mean square of 0.73. On their own k-mesh, these sums have 0.037 states per eV and atom at the Fermi level.", "The resistivity times λ is 444 × 10⁻¹⁶ Ω m² in the ab plane and 326 along c, with a harmonic mean of 396.", "In this method it has few carriers, whose number rests on a slight overlap of the bands, so these figures are only rough."]}, "run_times": {"this_property": ["r²SCAN+rVV10 single point with band energies, 5 runs (10 atoms, 243 k-points): from 5 s (bands at 72 k-points) to 47 s (bands at 320 k-points) on 16 vCPUs, summing to 86 s.", "BoltzTraP2, band interpolation and Boltzmann transport, 3 runs (10 atoms): from 3 s (3 bands, 35 irreducible k-points) to 3 s (4 bands, 198 irreducible k-points) on 4 vCPUs (AMD EPYC), summing to 9 s.", "Together these used 24 vCPU-minutes."]}}